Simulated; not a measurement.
{"formula": "AgBi2Se3F", "space_group": "P2_1/m", "property": "Bader charges", "method": {"name": "r²SCAN, with Bader's analysis of the density", "program": "our DFT code", "known_error": "In our tests on over 100 crystals, our DFT code's and VASP's mean charges of an element differed by 0.01 e in the median, and by about 0.3 e at most, in perchlorates, where our DFT code's match a calculation with all the electrons."}, "notes": ["Sites are numbered by element in the order of the structure's list, and are given only where an element's atoms differ by 0.05 e or more.", "A Bader charge is not an oxidation state: in a salt it's usually smaller, and in an alloy it also counts how the atoms share the space.", "Our own script averages the atoms' charges, and gives any maximum of the density on a bond between two like atoms of a non-metal or metalloid to those atoms.", "The values leave out spin–orbit coupling.", "The remaining notes are on the crystal's structure and ground state.", "The ground state's two gaps alone don't show whether spin–orbit coupling has inverted the bands.", "r²SCAN puts Cu's and Ag's filled d levels too high, so such a compound's gap is typically 0.6 to 1.1 eV too narrow, and can close.", "With spin–orbit coupling a gap in r²SCAN is usually too narrow, unless the bands are inverted, so it needn't be nearer the real one than the gap without."], "caution": "The crystal's structure or ground state is in some doubt; see the notes after the results.", "values": {"mean_charges_e": {"Ag": 0.4, "Bi": 1.37, "Se": -0.79, "F": -0.78}, "charges_of_unlike_sites_e": {"Bi1": 1.59, "Bi2": 1.14, "Se1": -0.85, "Se2": -0.76, "Se3": -0.74}, "mean_basin_volumes_Å3": {"Ag": 19.6, "Bi": 22.9, "Se": 31.0, "F": 14.7}}, "structure": {"cell": {"a": 6.891, "b": 4.184, "c": 12.413, "beta": 104.92}, "sites": [["Ag", "2e", -0.0389, 0.25, 0.3668], ["Bi", "2e", 0.2254, 0.25, 0.9384], ["Bi", "2e", 0.4481, 0.25, 0.3461], ["Se", "2e", 0.0752, 0.25, 0.1481], ["Se", "2e", 0.3115, 0.25, 0.7233], ["Se", "2e", 0.7596, 0.25, 0.5522], ["F", "2e", 0.609, 0.25, 1.0165]], "relaxed_in": "r²SCAN", "starting_structure": "a calculated one from the Open Quantum Materials Database"}, "ground_state": {"method": "r²SCAN", "program": "our DFT code", "energy_above_hull_meV_per_atom": 56, "magnetic_order": "none"}, "notes_on_the_results": {"notes": ["The remaining notes are on the crystal's structure and ground state.", "The crystal's relaxation moved far from the starting structure."]}, "run_times": {"this_property": ["Our DFT code, r²SCAN single point with Bader charges (14 atoms, 135 k-points): 16 s on 16 vCPUs (AMD EPYC)."]}}